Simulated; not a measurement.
{"formula": "CaFeAuP", "space_group": "P4/nmm", "property": "magnetic ground state among collinear orders", "method": {"name": "r²SCAN", "program": "dft", "known_error": "On metals of V to Ni other than oxides and halides in our tests, it told rightly whether a magnet has a net moment or is an antiferromagnet in 82 of 96, made strong magnets' net moments 14% too large on average, and gave moments to 13 of 22 that have no magnetic order. Its competing phases and elements may have used any of our builds. Put on one zero, their energies agreed within 0.13 meV per atom in nine of ten, but about one magnetic run in fifty ended in another state."}, "notes": ["The moments are spins alone, and a site's is that within a sphere whose radius is about 0.4 of its atom's shortest bond.", "The values with spin–orbit coupling rest on a further run, with no atom moved and the spins started along c. All the others leave it out.", "r²SCAN puts the magnetic metals Cr, Fe and Co too low in energy beside many of their compounds, so one that has been made can seem unstable, most of all where that element is among its competing phases.", "Plain r²SCAN's moments in the antiferromagnetic metals that we tested were about right where the measured ones are large, but 1 to 2 μB too high where those are about 2 μB or less. Plain r²SCAN also gives moments, small or large, to many metals that have no magnetic order.", "In square sheets of Fe in tetrahedra, r²SCAN gives moments that are too large, and often a gap. Real crystals with such sheets are mostly metals, with smaller moments or, as in FeSe and LiFeAs, no magnetic order."], "caution": "Some of these results are doubtful; see the notes after them.", "structure": {"origin_choice": 2, "cell": {"a": 3.832, "c": 10.195}, "sites": [["Ca", "2c", 0.25, 0.25, 0.259], ["Fe", "2a", 0.75, 0.25, 0], ["Au", "2b", 0.75, 0.25, 0.5], ["P", "2c", 0.25, 0.25, 0.8737]], "relaxed_in": "r²SCAN", "starting_structure": "a calculated one from the Alexandria database"}, "values": {"magnetic_order": "antiferromagnetic", "kind_of_order_is_decided_in_this_method": true, "net_moment_μB_per_formula_unit": 0.0, "site_moments_μB": {"Fe": [2.44, -2.44]}, "with_spin_orbit": {"sizes_of_spin_moments_μB": {"Fe": 2.43}}, "without_it_on_the_same_k_points": {"sizes_of_spin_moments_μB": {"Fe": 2.43}}, "list_of_orders": [{"order": "spins opposed in half of the Fe–Fe pairs at 2.71 Å, all at 3.83 Å and all at 10.20 Å", "energy_meV_per_magnetic_atom": -229}, {"order": "the ground state's order (spins opposed in half of the Fe–Fe pairs at 2.71 Å, all at 3.83 Å and none at 10.20 Å)", "energy_meV_per_magnetic_atom": -229}, {"order": "spins opposed in half of the Fe–Fe pairs at 2.71 Å, half at 3.83 Å and all at 10.20 Å", "energy_meV_per_magnetic_atom": -97}, {"order": "spins opposed in all of the Fe–Fe pairs at 2.71 Å, none at 3.83 Å and none at 10.20 Å", "energy_meV_per_magnetic_atom": -49}, {"order": "parallel spins", "energy_meV_per_magnetic_atom": 0}]}, "ground_state": {"method": "r²SCAN", "program": "dft", "energy_above_hull_meV_per_atom": 28}, "notes_on_the_results": {"notes": ["By their coarse meshes of k-points, the list's energies can be several meV off.", "Spins are opposed in half of the Fe–Fe pairs at 2.71 Å and in all at 3.83 Å. The spins form alternating (110) layers, 2.7 Å apart.", "This is the lowest state found from 24 collinear starts. The list's distances and energies, per Fe, are from rougher runs with fewer k-points, on one structure close to the final one. With the two compared states relaxed and with the full k-points, this state lies 150 meV per Fe below parallel spins. The order that is lowest in the list ends 1.7 meV per Fe above this one. The list leaves out further states, from +3.0 up.", "Parallel spins gain 18.4 meV per Fe over the state without moments, to which they first led, when they are relaxed from the opposed order's symmetrised structure and larger moments. That shifts atoms by up to 0.30 Å, and the gain includes any tilts or other moves that come with it. The comparison of the orders is with that state.", "In its magnetic order, a distortion strains the crystal by up to 0.7%, which is averaged out in the structure that is given."]}}